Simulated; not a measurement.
{"formula": "CsLaZn2Br8", "space_group": "R-3", "property": "effective masses", "method": {"name": "r²SCAN+rVV10 without spin–orbit coupling or phonons, as the bare bands' conductivity masses, averaged over each edge's carriers at 300 K", "program": "The DFT code and BoltzTraP2 26.3.1"}, "notes": ["A carrier's mass is the harmonic mean over directions.", "The distance to the next band is the least at one k-point, among the states within 0.1 eV of the edge.", "A density-of-states mass gives the effective density of states at 300 K, and can lie under the conductivity mass where a band isn't parabolic.", "Values are capped at 50 mₑ. A heavier mass is only rough, and the interpolation's noise can make it far too light.", "Coordinates of k are in the reciprocal axes of the conventional cell.", "The remaining notes are on the crystal's structure and ground state.", "The gap of a halide in r²SCAN+rVV10 is typically 25 to 35% too narrow, by our tests."], "caution": "Some of these results are doubtful; see the notes after them.", "structure": {"cell": {"a": 6.827, "c": 29.457}, "sites": [["Cs", "3a", 0, 0, 0], ["La", "3b", 0, 0, 0.5], ["Zn", "6c", 0, 0, 0.2555], ["Br", "6c", 0, 0, 0.3342], ["Br", "18f", 0.0098, 0.3571, 0.5579]], "relaxed_in": "r²SCAN+rVV10", "starting_structure": "a calculated one from the Alexandria database"}, "values": {"electron_mass_mₑ": "over 50", "electron_masses_by_direction_mₑ": {"in the ab plane": "over 50", "along c": "over 50"}, "electron_density_of_states_mass_mₑ": 31, "effective_density_of_conduction_states_at_300_K_per_cm3": 4.4e+21, "conduction_bottom_at": "zone-boundary point k = (0, 0, 1.5)", "distance_to_the_next_conduction_band_eV": 0.01, "hole_mass_mₑ": 5.9, "hole_masses_by_direction_mₑ": {"in the ab plane": 4.1, "along c": "over 50"}, "hole_density_of_states_mass_mₑ": 8.9, "effective_density_of_valence_states_at_300_K_per_cm3": 6.6e+20, "valence_top_at": "near k = (0.31, 0.32, 0.65)", "distance_to_the_next_valence_band_eV": 0.0}, "ground_state": {"method": "r²SCAN+rVV10", "program": "dft", "energy_above_hull_meV_per_atom": 49, "magnetic_order": "none"}, "notes_on_the_results": {"notes": ["Electrons, whose edge lies at the zone-boundary point k = (0, 0, 1.5): 130 mₑ in the ab plane and 260 along c, with a harmonic mean of 160. Their density-of-states mass, with all bands and valleys, is 31.3 mₑ. At the edge's own wavevector, the next band lies 0.04 eV higher. Among the states within 0.1 eV of the edge, that vertical distance falls to about 0.01 eV.", "Holes, whose edge lies at a point near k = (0.31, 0.32, 0.65): 4.07 mₑ in the ab plane and 57 along c, with a harmonic mean of 5.90. Their density-of-states mass, with all bands and valleys, is 8.88 mₑ. At the edge's own wavevector, the next band lies 0.42 eV lower. Among the states within 0.1 eV of the edge, that vertical distance falls to zero.", "HSE06 puts the conduction bottom at zone-boundary point k = (0, 0.5, 1), so the electrons' masses may differ from these.", "With spin–orbit coupling the valence top is at Γ, so the holes' masses may differ from these."], "on_the_method": {"known_error": "We have no test on bands as narrow as its electrons' and holes', whose masses depend strongly on the functional, and whose real carriers often hop as small polarons."}}, "run_times": {"this_property": ["r²SCAN+rVV10 single point with band energies, 5 runs (12 atoms, 25 k-points): from 8 s (bands at 28 k-points) to 24 s (bands at 320 k-points) on 16 vCPUs (Intel Xeon), summing to 88 s.", "r²SCAN+rVV10 single point with band energies (12 atoms, 25 k-points, bands at 1 k-point): 10 s on 4 vCPUs (Intel Xeon).", "BoltzTraP2, band interpolation and Boltzmann transport (12 atoms, 12 bands, 269 irreducible k-points): 5 s on 4 vCPUs (Intel Xeon).", "Together these used 24 vCPU-minutes."]}}